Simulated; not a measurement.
{"material": "amorphous Al₂Ca₂O₅ on GaN", "family": "amorphous insulators on GaN and silicon carbide", "design": {"channel": "GaN", "host": "Al", "guest": "Ca", "share": 0.5, "nitrogen": 0}, "what": "one periodic stack of amorphous Al₂Ca₂O₅ and GaN(0001), with two interfaces", "formula": "Al28Ca28Ga120H18N120O79", "method": "Quenched from the melt with the learned potential PET-MAD, and partly relaxed in r²SCAN with the channel's inner planes held. The barriers use this stack's line-up, HSE06 edges for the channel, and dielectric-dependent PBE0 edges for the vibrating glass. The channel is two mirrored halves, whose backs are capped with hydrogen and face each other across a gap.", "check_against_measurements": {"summary": "Barriers for holes were compared with 18 photoemission values from three groups, mostly of simple oxides on GaN. A change of insulator within one group's values was 0.63 eV off, against 1.03 eV for predicting no change, but among the metal oxides alone it was hardly better than predicting no change. Barriers for electrons failed the same check (1.6 eV off, no better than no change), and oxynitrides, the interface's own dipole and the other properties are unchecked.", "properties": {"barrier for holes": {"bar": "missed, with an error in a change of 0.63 eV, where 0.5 was allowed and predicting no change gives 1.03", "least_change_taken_as_resolved": "0.65 eV"}}, "failed": {"barrier for electrons": "an error in a change of 1.63 eV, against a bar of 0.50 and 1.60 for predicting no change"}}, "known_limit": "Against 12 measured cases on GaN and SiC, ten of this method's conduction edges were within about 0.8 eV, as often high as low. MgO's was about 3 eV too low, and that of an oxide of Al and Ti 1.5 eV too high. So a change in the barrier for electrons between insulators was no better than predicting none.", "caveats": ["By our own rule, a cell is partly crystallised if its cations' strongest Bragg peak is over half a perfect crystal's. Glassy ones have 0.15 to 0.4 of it, and some lie between.", "The hybrid's gaps of these glasses can miss those of real films by about 2 eV either way. Silica's is 9.9 eV against a measured 8.9 (Afanas'ev and Stesmans, 2000), and MgO's barriers on GaN are 2.3 eV for holes and 0.1 for electrons, against a measured 1.2 and 2.8 (Supardan and colleagues, 2019)."], "against_photoemission": "This very pair wasn't compared. In the check's Al₂O₃ on GaN, the insulator's conduction edge over the channel's valence edge is 0.13 eV above the median of 3 series of measurements (whose values span 0.8 eV), and the barrier for holes is within 0.1 eV of the median of 2 series of measurements (whose values span 0.8 eV). In the check's Al₀.₆₄Ti₀.₃₆O₁.₆₈ on GaN, the insulator's conduction edge over the channel's valence edge is 1.55 eV above one group's measured value, and the barrier for holes is 0.66 eV above one group's measured value. This design may miss by another amount.", "quench_ps": 13.8, "partly_crystallised": false, "strongest_bragg_peak_of_the_cations": 0.262, "barriers_ev": {"electrons": 2.201, "holes": 0.996}, "r2scan_gap_at_one_k_point_ev": 2.086, "largest_force_left_ev_angstrom": 0.054, "structure_from_learned_potential": {"lattice_angstrom": [[9.567, 5.524, 0.0], [-9.567, 5.524, 0.0], [0.0, 0.0, 48.503]], "sites_fractional": [["Ga", 0.007, 0.5012, 0.5801], ["Ga", 0.1701, 0.8301, 0.5773], ["Ga", 0.0031, 0.9955, 0.5754], ["Ga", 0.1677, 0.3336, 0.5772], ["Ga", 0.3412, 0.6714, 0.5774], ["Ga", 0.333, 0.162, 0.5775], ["Ga", 0.5054, 0.5013, 0.5793], ["Ga", 0.671, 0.8293, 0.5774], ["Ga", 0.5046, 0.0051, 0.5793], ["Ga", 0.6706, 0.3306, 0.5788], ["Ga", 0.8337, 0.6599, 0.5817], ["Ga", 0.837, 0.1644, 0.5786], ["N", 0.1711, 0.665, 0.5648], ["N", 0.3359, 0.9991, 0.5644], ["N", 0.1689, 0.1667, 0.565], ["N", 0.3385, 0.5007, 0.5654], ["N", 0.507, 0.8383, 0.5657], ["N", 0.5006, 0.3309, 0.5661], ["N", 0.6709, 0.663, 0.5651], ["N", 0.8369, 0.998, 0.5644], ["N", 0.6725, 0.1669, 0.5652], ["N", 0.8386, 0.4974, 0.5663], ["N", 0.9986, 0.8256, 0.5653], ["N", 0.0009, 0.3329, 0.5653], ["Ga", 0.1667, 0.666, 0.5248], ["Ga", 0.3339, 0.9999, 0.5246], ["Ga", 0.1674, 0.1671, 0.5244], ["Ga", 0.3347, 0.5004, 0.525], ["Ga", 0.5011, 0.8346, 0.5251], ["Ga", 0.5003, 0.3334, 0.5254], ["Ga", 0.6677, 0.6658, 0.5251], ["Ga", 0.8333, 0.0, 0.5245], ["Ga", 0.6674, 0.1668, 0.5251], ["Ga", 0.8344, 0.5, 0.5258], ["Ga", 0.9988, 0.8308, 0.525], ["Ga", 0.9995, 0.3336, 0.5251], ["N", 0.0, 0.5, 0.5117], ["N", 0.1667, 0.8333, 0.5117], ["N", 0.0, 0.0, 0.5117], ["N", 0.1667, 0.3333, 0.5117], ["N", 0.3333, 0.6667, 0.5117], ["N", 0.3333, 0.1667, 0.5117], ["N", 0.5, 0.5, 0.5117], ["N", 0.6667, 0.8333, 0.5117], ["N", 0.5, 0.0, 0.5117], ["N", 0.6667, 0.3333, 0.5117], ["N", 0.8333, 0.6667, 0.5117], ["N", 0.8333, 0.1667, 0.5117], ["Ga", 0.0, 0.5, 0.4714], ["Ga", 0.1667, 0.8333, 0.4714], ["Ga", 0.0, 0.0, 0.4714], ["Ga", 0.1667, 0.3333, 0.4714], ["Ga", 0.3333, 0.6667, 0.4714], ["Ga", 0.3333, 0.1667, 0.4714], ["Ga", 0.5, 0.5, 0.4714], ["Ga", 0.6667, 0.8333, 0.4714], ["Ga", 0.5, 0.0, 0.4714], ["Ga", 0.6667, 0.3333, 0.4714], ["Ga", 0.8333, 0.6667, 0.4714], ["Ga", 0.8333, 0.1667, 0.4714], ["N", 0.1667, 0.6667, 0.4582], ["N", 0.3333, 1.0, 0.4582], ["N", 0.1667, 0.1667, 0.4582], ["N", 0.3333, 0.5, 0.4582], ["N", 0.5, 0.8333, 0.4582], ["N", 0.5, 0.3333, 0.4582], ["N", 0.6667, 0.6667, 0.4582], ["N", 0.8333, 1.0, 0.4582], ["N", 0.6667, 0.1667, 0.4582], ["N", 0.8333, 0.5, 0.4582], ["N", 0.0, 0.8333, 0.4582], ["N", 1.0, 0.3333, 0.4582], ["Ga", 0.1667, 0.6667, 0.4178], ["Ga", 0.3333, 1.0, 0.4178], ["Ga", 0.1667, 0.1667, 0.4178], ["Ga", 0.3333, 0.5, 0.4178], ["Ga", 0.5, 0.8333, 0.4178], ["Ga", 0.5, 0.3333, 0.4178], ["Ga", 0.6667, 0.6667, 0.4178], ["Ga", 0.8333, 1.0, 0.4178], ["Ga", 0.6667, 0.1667, 0.4178], ["Ga", 0.8333, 0.5, 0.4178], ["Ga", 0.0, 0.8333, 0.4178], ["Ga", 1.0, 0.3333, 0.4178], ["N", 0.0, 0.5, 0.4046], ["N", 0.1667, 0.8333, 0.4046], ["N", 0.0, 0.0, 0.4046], ["N", 0.1667, 0.3333, 0.4046], ["N", 0.3333, 0.6667, 0.4046], ["N", 0.3333, 0.1667, 0.4046], ["N", 0.5, 0.5, 0.4046], ["N", 0.6667, 0.8333, 0.4046], ["N", 0.5, 0.0, 0.4046], ["N", 0.6667, 0.3333, 0.4046], ["N", 0.8333, 0.6667, 0.4046], ["N", 0.8333, 0.1667, 0.4046], ["Ga", 0.0, 0.5, 0.3643], ["Ga", 0.1667, 0.8333, 0.3643], ["Ga", 0.0, 0.0, 0.3643], ["Ga", 0.1667, 0.3333, 0.3643], ["Ga", 0.3333, 0.6667, 0.3643], ["Ga", 0.3333, 0.1667, 0.3643], ["Ga", 0.5, 0.5, 0.3643], ["Ga", 0.6667, 0.8333, 0.3643], ["Ga", 0.5, 0.0, 0.3643], ["Ga", 0.6667, 0.3333, 0.3643], ["Ga", 0.8333, 0.6667, 0.3643], ["Ga", 0.8333, 0.1667, 0.3643], ["N", 0.1667, 0.6667, 0.3511], ["N", 0.3333, 1.0, 0.3511], ["N", 0.1667, 0.1667, 0.3511], ["N", 0.3333, 0.5, 0.3511], ["N", 0.5, 0.8333, 0.3511], ["N", 0.5, 0.3333, 0.3511], ["N", 0.6667, 0.6667, 0.3511], ["N", 0.8333, 1.0, 0.3511], ["N", 0.6667, 0.1667, 0.3511], ["N", 0.8333, 0.5, 0.3511], ["N", 0.0, 0.8333, 0.3511], ["N", 1.0, 0.3333, 0.3511], ["H", 0.3333, 1.0, 0.3301], ["H", 0.1667, 0.1667, 0.3301], ["H", 0.3333, 0.5, 0.3301], ["H", 0.5, 0.8333, 0.3301], ["H", 0.6667, 0.6667, 0.3301], ["H", 0.6667, 0.1667, 0.3301], ["H", 0.8333, 0.5, 0.3301], ["H", 0.0, 0.8333, 0.3301], ["H", 1.0, 0.3333, 0.3301], ["Ga", 0.9992, 0.5031, 0.9979], ["Ga", 0.1685, 0.8325, 0.999], ["Ga", 0.9997, 0.9973, 0.0086], ["Ga", 0.1649, 0.3328, 0.0014], ["Ga", 0.3355, 0.6613, 0.9968], ["Ga", 0.3373, 0.1665, 0.9976], ["Ga", 0.4966, 0.4935, 0.0016], ["Ga", 0.6661, 0.8317, 0.0022], ["Ga", 0.4996, 0.9967, 0.9994], ["Ga", 0.6682, 0.3309, 0.0003], ["Ga", 0.8293, 0.6646, 0.001], ["Ga", 0.8349, 0.171, 0.0006], ["N", 0.1703, 0.6659, 0.0116], ["N", 0.3334, 0.9992, 0.012], ["N", 0.1691, 0.1643, 0.0131], ["N", 0.3327, 0.4982, 0.0141], ["N", 0.4976, 0.8289, 0.013], ["N", 0.4992, 0.3286, 0.0139], ["N", 0.6636, 0.6636, 0.0136], ["N", 0.8344, 0.0019, 0.0145], ["N", 0.665, 0.163, 0.0138], ["N", 0.8333, 0.5008, 0.0135], ["N", 1.0, 0.8299, 0.0142], ["N", 0.9993, 0.3371, 0.013], ["Ga", 0.1677, 0.6659, 0.0523], ["Ga", 0.3337, 0.0003, 0.0527], ["Ga", 0.17, 0.1688, 0.0542], ["Ga", 0.3338, 0.5012, 0.0537], ["Ga", 0.4981, 0.8322, 0.0532], ["Ga", 0.5001, 0.3324, 0.0536], ["Ga", 0.6661, 0.6658, 0.0539], ["Ga", 0.8318, 0.0008, 0.0549], ["Ga", 0.6658, 0.1661, 0.0536], ["Ga", 0.8336, 0.4994, 0.0534], ["Ga", 0.0005, 0.8307, 0.0547], ["Ga", 0.9997, 0.3347, 0.0533], ["N", 0.0, 0.5, 0.0667], ["N", 0.1667, 0.8333, 0.0667], ["N", 0.0, 0.0, 0.0667], ["N", 0.1667, 0.3333, 0.0667], ["N", 0.3333, 0.6667, 0.0667], ["N", 0.3333, 0.1667, 0.0667], ["N", 0.5, 0.5, 0.0667], ["N", 0.6667, 0.8333, 0.0667], ["N", 0.5, 0.0, 0.0667], ["N", 0.6667, 0.3333, 0.0667], ["N", 0.8333, 0.6667, 0.0667], ["N", 0.8333, 0.1667, 0.0667], ["Ga", 0.0, 0.5, 0.1071], ["Ga", 0.1667, 0.8333, 0.1071], ["Ga", 0.0, 0.0, 0.1071], ["Ga", 0.1667, 0.3333, 0.1071], ["Ga", 0.3333, 0.6667, 0.1071], ["Ga", 0.3333, 0.1667, 0.1071], ["Ga", 0.5, 0.5, 0.1071], ["Ga", 0.6667, 0.8333, 0.1071], ["Ga", 0.5, 0.0, 0.1071], ["Ga", 0.6667, 0.3333, 0.1071], ["Ga", 0.8333, 0.6667, 0.1071], ["Ga", 0.8333, 0.1667, 0.1071], ["N", 0.1667, 0.6667, 0.1203], ["N", 0.3333, 1.0, 0.1203], ["N", 0.1667, 0.1667, 0.1203], ["N", 0.3333, 0.5, 0.1203], ["N", 0.5, 0.8333, 0.1203], ["N", 0.5, 0.3333, 0.1203], ["N", 0.6667, 0.6667, 0.1203], ["N", 0.8333, 1.0, 0.1203], ["N", 0.6667, 0.1667, 0.1203], ["N", 0.8333, 0.5, 0.1203], ["N", 0.0, 0.8333, 0.1203], ["N", 1.0, 0.3333, 0.1203], ["Ga", 0.1667, 0.6667, 0.1606], ["Ga", 0.3333, 1.0, 0.1606], ["Ga", 0.1667, 0.1667, 0.1606], ["Ga", 0.3333, 0.5, 0.1606], ["Ga", 0.5, 0.8333, 0.1606], ["Ga", 0.5, 0.3333, 0.1606], ["Ga", 0.6667, 0.6667, 0.1606], ["Ga", 0.8333, 1.0, 0.1606], ["Ga", 0.6667, 0.1667, 0.1606], ["Ga", 0.8333, 0.5, 0.1606], ["Ga", 0.0, 0.8333, 0.1606], ["Ga", 1.0, 0.3333, 0.1606], ["N", 0.0, 0.5, 0.1738], ["N", 0.1667, 0.8333, 0.1738], ["N", 0.0, 0.0, 0.1738], ["N", 0.1667, 0.3333, 0.1738], ["N", 0.3333, 0.6667, 0.1738], ["N", 0.3333, 0.1667, 0.1738], ["N", 0.5, 0.5, 0.1738], ["N", 0.6667, 0.8333, 0.1738], ["N", 0.5, 0.0, 0.1738], ["N", 0.6667, 0.3333, 0.1738], ["N", 0.8333, 0.6667, 0.1738], ["N", 0.8333, 0.1667, 0.1738], ["Ga", 0.0, 0.5, 0.2142], ["Ga", 0.1667, 0.8333, 0.2142], ["Ga", 0.0, 0.0, 0.2142], ["Ga", 0.1667, 0.3333, 0.2142], ["Ga", 0.3333, 0.6667, 0.2142], ["Ga", 0.3333, 0.1667, 0.2142], ["Ga", 0.5, 0.5, 0.2142], ["Ga", 0.6667, 0.8333, 0.2142], ["Ga", 0.5, 0.0, 0.2142], ["Ga", 0.6667, 0.3333, 0.2142], ["Ga", 0.8333, 0.6667, 0.2142], ["Ga", 0.8333, 0.1667, 0.2142], ["N", 0.1667, 0.6667, 0.2274], ["N", 0.3333, 1.0, 0.2274], ["N", 0.1667, 0.1667, 0.2274], ["N", 0.3333, 0.5, 0.2274], ["N", 0.5, 0.8333, 0.2274], ["N", 0.5, 0.3333, 0.2274], ["N", 0.6667, 0.6667, 0.2274], ["N", 0.8333, 1.0, 0.2274], ["N", 0.6667, 0.1667, 0.2274], ["N", 0.8333, 0.5, 0.2274], ["N", 0.0, 0.8333, 0.2274], ["N", 1.0, 0.3333, 0.2274], ["H", 0.3333, 1.0, 0.2484], ["H", 0.1667, 0.1667, 0.2484], ["H", 0.3333, 0.5, 0.2484], ["H", 0.5, 0.8333, 0.2484], ["H", 0.6667, 0.6667, 0.2484], ["H", 0.6667, 0.1667, 0.2484], ["H", 0.8333, 0.5, 0.2484], ["H", 0.0, 0.8333, 0.2484], ["H", 1.0, 0.3333, 0.2484], ["O", 0.8193, 0.1627, 0.9631], ["O", 0.1737, 0.3297, 0.9646], ["O", 0.2488, 0.2539, 0.6819], ["O", 0.9938, 0.6396, 0.8183], ["O", 0.112, 0.9211, 0.663], ["O", 0.4134, 0.0304, 0.7963], ["O", 0.0096, 0.6886, 0.7558], ["Al", 0.8456, 0.9821, 0.6258], ["Al", 0.0758, 0.1599, 0.8248], ["O", 0.0294, 0.2843, 0.8343], ["Al", 0.3266, 0.4654, 0.9491], ["O", 0.4634, 0.1135, 0.8942], ["Al", 0.677, 0.007, 0.9521], ["O", 0.9293, 0.992, 0.8184], ["O", 0.1345, 0.1424, 0.7348], ["O", 0.8449, 0.1331, 0.6159], ["Al", 0.5918, 0.2872, 0.8869], ["Ca", 0.5296, 0.4003, 0.6964], ["Ca", 0.7589, 0.5474, 0.8342], ["Ca", 0.529, 0.6935, 0.645], ["Ca", 0.8061, 0.1894, 0.8556], ["Al", 0.6521, 0.4737, 0.6346], ["Al", 0.4117, 0.979, 0.8706], ["Ca", 0.5144, 0.8683, 0.7098], ["O", 0.4749, 0.3302, 0.7828], ["Ca", 0.6665, 0.0852, 0.6541], ["O", 0.2818, 0.7432, 0.7762], ["Ca", 0.8728, 0.6156, 0.7203], ["O", 0.9767, 0.4382, 0.7802], ["O", 0.7383, 0.5431, 0.6681], ["O", 0.174, 0.8433, 0.6146], ["O", 0.8586, 0.2954, 0.6625], ["O", 0.2954, 0.703, 0.7046], ["O", 0.048, 0.5144, 0.618], ["Al", 0.9396, 0.5836, 0.7844], ["Ca", 0.9159, 0.5075, 0.6539], ["Al", 0.5166, 0.3351, 0.9487], ["Ca", 0.1359, 0.1709, 0.9319], ["Al", 0.5883, 0.1631, 0.7315], ["O", 0.861, 0.9947, 0.6615], ["O", 0.8874, 0.9062, 0.921], ["O", 0.9776, 0.526, 0.9608], ["Ca", 0.3936, 0.2379, 0.8248], ["Al", 0.202, 0.518, 0.6278], ["O", 0.7012, 0.8298, 0.615], ["Al", 0.4329, 0.8994, 0.7746], ["Al", 0.7539, 0.7668, 0.9422], ["O", 0.7101, 0.7208, 0.8382], ["Al", 0.8728, 0.2974, 0.6987], ["O", 0.561, 0.3696, 0.8575], ["O", 0.3508, 0.6303, 0.9596], ["O", 0.1708, 0.3532, 0.6153], ["O", 0.8169, 0.7738, 0.7046], ["Al", 0.8517, 0.8815, 0.8467], ["Ca", 0.3433, 0.8519, 0.6461], ["Al", 0.3176, 0.5625, 0.6966], ["O", 0.2327, 0.4377, 0.724], ["O", 0.7848, 0.9663, 0.8673], ["O", 0.3034, 0.731, 0.8381], ["O", 0.3366, 0.8314, 0.8933], ["Ca", 0.8411, 0.3377, 0.9306], ["O", 0.9697, 0.1822, 0.9043], ["O", 0.51, 0.9762, 0.9616], ["Ca", 0.8666, 0.9988, 0.7118], ["Ca", 0.0983, 0.2829, 0.7666], ["O", 0.6658, 0.8316, 0.7387], ["Al", 0.17, 0.0256, 0.8687], ["O", 0.5037, 0.0375, 0.6161], ["O", 0.4178, 0.6454, 0.878], ["Ca", 0.0987, 0.5127, 0.8266], ["Ca", 0.8745, 0.7839, 0.6603], ["O", 0.6188, 0.6741, 0.9206], ["Al", 0.9908, 0.6826, 0.9489], ["O", 0.6458, 0.5324, 0.7362], ["O", 0.3467, 0.6716, 0.6158], ["Ca", 0.2071, 0.8305, 0.8141], ["Ca", 0.3121, 0.1466, 0.7623], ["Al", 0.8159, 0.2736, 0.7783], ["O", 0.2577, 0.5064, 0.6615], ["O", 0.3094, 0.1385, 0.6176], ["O", 0.7275, 0.2151, 0.8104], ["O", 0.7577, 0.3047, 0.887], ["O", 0.1912, 0.1991, 0.7971], ["O", 0.9453, 0.4736, 0.7066], ["Al", 0.4811, 0.1744, 0.6341], ["Ca", 0.1464, 0.3463, 0.8793], ["O", 0.9889, 0.8798, 0.8665], ["Ca", 0.3289, 0.3377, 0.6407], ["O", 0.6495, 0.3229, 0.6168], ["O", 0.5344, 0.8661, 0.6649], ["O", 0.4372, 0.0676, 0.6641], ["O", 0.1458, 0.8291, 0.9615], ["Al", 0.2761, 0.6756, 0.8726], ["O", 0.5538, 0.0166, 0.8486], ["O", 0.4608, 0.2081, 0.7229], ["O", 0.844, 0.7002, 0.9631], ["O", 0.7615, 0.5228, 0.7883], ["O", 0.5078, 0.3262, 0.6536], ["O", 0.9898, 0.2305, 0.7012], ["O", 0.1624, 0.0054, 0.9052], ["O", 0.4884, 0.9918, 0.7439], ["O", 0.2837, 0.9922, 0.8502], ["Al", 0.5688, 0.0605, 0.8137], ["O", 0.9685, 0.6973, 0.9144], ["O", 0.8665, 0.1554, 0.7658], ["O", 0.5724, 0.9171, 0.7971], ["O", 0.6951, 0.2966, 0.7558], ["O", 0.8153, 0.6208, 0.619], ["O", 0.0069, 0.99, 0.6151], ["O", 0.5225, 0.5096, 0.6178], ["O", 0.1842, 0.1753, 0.8543], ["Al", 0.8292, 0.0124, 0.9018], ["Ca", 0.1495, 0.6082, 0.7407], ["Ca", 0.0128, 0.234, 0.6532], ["Al", 0.1515, 0.9743, 0.629], ["Al", 0.6508, 0.6861, 0.7211], ["Ca", 0.335, 0.9846, 0.9318], ["O", 0.7042, 0.1529, 0.7075], ["O", 0.5637, 0.371, 0.9149], ["Al", 0.993, 0.852, 0.9027], ["Ca", 0.512, 0.5114, 0.89], ["O", 0.6748, 0.9835, 0.9173], ["Ca", 0.7695, 0.9365, 0.7806], ["Ca", 0.54, 0.7899, 0.8419], ["Ca", 0.4768, 0.762, 0.9197], ["O", 0.502, 0.6105, 0.6974], ["O", 0.6601, 0.331, 0.9631], ["O", 0.4766, 0.4613, 0.9639], ["O", 0.3554, 0.1759, 0.959], ["Al", 0.1598, 0.268, 0.71], ["O", 0.2995, 0.3949, 0.9159], ["Al", 0.6299, 0.4189, 0.7654], ["O", 0.6969, 0.8613, 0.9645], ["O", 0.1174, 0.5238, 0.8732], ["Ca", 0.2802, 0.0697, 0.6922]]}, "structure_after_r2scan": {"lattice_angstrom": [[9.567, 5.524, 0.0], [-9.567, 5.524, 0.0], [0.0, 0.0, 48.503]], "sites_fractional": [["Ga", 0.0049, 0.502, 0.5798], ["Ga", 0.1686, 0.8309, 0.5777], ["Ga", 0.0014, 0.9962, 0.5755], ["Ga", 0.1662, 0.3346, 0.5771], ["Ga", 0.34, 0.6725, 0.5773], ["Ga", 0.3313, 0.1628, 0.5776], ["Ga", 0.5036, 0.502, 0.5794], ["Ga", 0.6702, 0.8301, 0.5776], ["Ga", 0.5028, 0.0062, 0.5796], ["Ga", 0.6683, 0.331, 0.5792], ["Ga", 0.8317, 0.66, 0.5816], ["Ga", 0.8355, 0.1656, 0.5783], ["N", 0.17, 0.6664, 0.5648], ["N", 0.3343, 0.9999, 0.5645], ["N", 0.1674, 0.1674, 0.565], ["N", 0.3372, 0.5018, 0.5653], ["N", 0.5064, 0.8395, 0.5659], ["N", 0.499, 0.3317, 0.566], ["N", 0.6695, 0.6638, 0.5651], ["N", 0.8358, 0.9988, 0.5643], ["N", 0.6707, 0.1678, 0.5653], ["N", 0.8364, 0.4975, 0.5663], ["N", 0.9974, 0.8263, 0.5654], ["N", 0.9997, 0.3339, 0.5651], ["Ga", 0.1666, 0.6663, 0.5249], ["Ga", 0.3337, 0.9999, 0.5248], ["Ga", 0.1672, 0.1672, 0.5245], ["Ga", 0.3347, 0.5006, 0.5251], ["Ga", 0.5011, 0.835, 0.5253], ["Ga", 0.5001, 0.3335, 0.5255], ["Ga", 0.6676, 0.666, 0.5252], ["Ga", 0.8332, 0.0, 0.5245], ["Ga", 0.6671, 0.167, 0.5252], ["Ga", 0.834, 0.5, 0.5259], ["Ga", 0.9987, 0.8308, 0.5252], ["Ga", 0.9993, 0.3338, 0.5251], ["N", 0.0, 0.5, 0.5117], ["N", 0.1667, 0.8333, 0.5117], ["N", 0.0, 0.0, 0.5117], ["N", 0.1667, 0.3333, 0.5117], ["N", 0.3333, 0.6667, 0.5117], ["N", 0.3333, 0.1667, 0.5117], ["N", 0.5, 0.5, 0.5117], ["N", 0.6667, 0.8333, 0.5117], ["N", 0.5, 0.0, 0.5117], ["N", 0.6667, 0.3333, 0.5117], ["N", 0.8333, 0.6667, 0.5117], ["N", 0.8333, 0.1667, 0.5117], ["Ga", 0.0, 0.5, 0.4714], ["Ga", 0.1667, 0.8333, 0.4714], ["Ga", 0.0, 0.0, 0.4714], ["Ga", 0.1667, 0.3333, 0.4714], ["Ga", 0.3333, 0.6667, 0.4714], ["Ga", 0.3333, 0.1667, 0.4714], ["Ga", 0.5, 0.5, 0.4714], ["Ga", 0.6667, 0.8333, 0.4714], ["Ga", 0.5, 0.0, 0.4714], ["Ga", 0.6667, 0.3333, 0.4714], ["Ga", 0.8333, 0.6667, 0.4714], ["Ga", 0.8333, 0.1667, 0.4714], ["N", 0.1667, 0.6667, 0.4582], ["N", 0.3333, 1.0, 0.4582], ["N", 0.1667, 0.1667, 0.4582], ["N", 0.3333, 0.5, 0.4582], ["N", 0.5, 0.8333, 0.4582], ["N", 0.5, 0.3333, 0.4582], ["N", 0.6667, 0.6667, 0.4582], ["N", 0.8333, 1.0, 0.4582], ["N", 0.6667, 0.1667, 0.4582], ["N", 0.8333, 0.5, 0.4582], ["N", 0.0, 0.8333, 0.4582], ["N", 1.0, 0.3333, 0.4582], ["Ga", 0.1667, 0.6667, 0.4178], ["Ga", 0.3333, 1.0, 0.4178], ["Ga", 0.1667, 0.1667, 0.4178], ["Ga", 0.3333, 0.5, 0.4178], ["Ga", 0.5, 0.8333, 0.4178], ["Ga", 0.5, 0.3333, 0.4178], ["Ga", 0.6667, 0.6667, 0.4178], ["Ga", 0.8333, 1.0, 0.4178], ["Ga", 0.6667, 0.1667, 0.4178], ["Ga", 0.8333, 0.5, 0.4178], ["Ga", 0.0, 0.8333, 0.4178], ["Ga", 1.0, 0.3333, 0.4178], ["N", 0.0, 0.5, 0.4046], ["N", 0.1667, 0.8333, 0.4046], ["N", 0.0, 0.0, 0.4046], ["N", 0.1667, 0.3333, 0.4046], ["N", 0.3333, 0.6667, 0.4046], ["N", 0.3333, 0.1667, 0.4046], ["N", 0.5, 0.5, 0.4046], ["N", 0.6667, 0.8333, 0.4046], ["N", 0.5, 0.0, 0.4046], ["N", 0.6667, 0.3333, 0.4046], ["N", 0.8333, 0.6667, 0.4046], ["N", 0.8333, 0.1667, 0.4046], ["Ga", 0.0, 0.5, 0.3643], ["Ga", 0.1667, 0.8333, 0.3643], ["Ga", 0.0, 0.0, 0.3643], ["Ga", 0.1667, 0.3333, 0.3643], ["Ga", 0.3333, 0.6667, 0.3643], ["Ga", 0.3333, 0.1667, 0.3643], ["Ga", 0.5, 0.5, 0.3643], ["Ga", 0.6667, 0.8333, 0.3643], ["Ga", 0.5, 0.0, 0.3643], ["Ga", 0.6667, 0.3333, 0.3643], ["Ga", 0.8333, 0.6667, 0.3643], ["Ga", 0.8333, 0.1667, 0.3643], ["N", 0.1667, 0.6667, 0.3511], ["N", 0.3333, 1.0, 0.3511], ["N", 0.1667, 0.1667, 0.3511], ["N", 0.3333, 0.5, 0.3511], ["N", 0.5, 0.8333, 0.3511], ["N", 0.5, 0.3333, 0.3511], ["N", 0.6667, 0.6667, 0.3511], ["N", 0.8333, 1.0, 0.3511], ["N", 0.6667, 0.1667, 0.3511], ["N", 0.8333, 0.5, 0.3511], ["N", 0.0, 0.8333, 0.3511], ["N", 1.0, 0.3333, 0.3511], ["H", 0.3333, 1.0, 0.3301], ["H", 0.1667, 0.1667, 0.3301], ["H", 0.3333, 0.5, 0.3301], ["H", 0.5, 0.8333, 0.3301], ["H", 0.6667, 0.6667, 0.3301], ["H", 0.6667, 0.1667, 0.3301], ["H", 0.8333, 0.5, 0.3301], ["H", 0.0, 0.8333, 0.3301], ["H", 1.0, 0.3333, 0.3301], ["Ga", 0.9975, 0.5061, 0.9972], ["Ga", 0.1666, 0.8343, 0.9986], ["Ga", 0.9985, 0.9988, 0.008], ["Ga", 0.1634, 0.3351, 0.0013], ["Ga", 0.3344, 0.6641, 0.9969], ["Ga", 0.3361, 0.1689, 0.9974], ["Ga", 0.4948, 0.4956, 0.0014], ["Ga", 0.6646, 0.8341, 0.0019], ["Ga", 0.4971, 0.9986, 0.9994], ["Ga", 0.6664, 0.3328, 0.9996], ["Ga", 0.8272, 0.6668, 0.0004], ["Ga", 0.8332, 0.1731, 0.0003], ["N", 0.1688, 0.668, 0.0114], ["N", 0.3313, 0.0011, 0.012], ["N", 0.1679, 0.1665, 0.0129], ["N", 0.3316, 0.5005, 0.0141], ["N", 0.4965, 0.8312, 0.0131], ["N", 0.4982, 0.331, 0.0137], ["N", 0.6621, 0.6659, 0.0133], ["N", 0.8335, 0.0038, 0.0142], ["N", 0.6634, 0.1653, 0.0137], ["N", 0.8316, 0.5029, 0.013], ["N", 0.9982, 0.8311, 0.0139], ["N", 0.9978, 0.3397, 0.0128], ["Ga", 0.1673, 0.6661, 0.0521], ["Ga", 0.3333, 0.0004, 0.0526], ["Ga", 0.1698, 0.169, 0.054], ["Ga", 0.3337, 0.5015, 0.0536], ["Ga", 0.4979, 0.8324, 0.0531], ["Ga", 0.5001, 0.3326, 0.0534], ["Ga", 0.6659, 0.666, 0.0537], ["Ga", 0.8317, 0.001, 0.0547], ["Ga", 0.6655, 0.1665, 0.0534], ["Ga", 0.8332, 0.4996, 0.053], ["Ga", 0.0002, 0.8308, 0.0544], ["Ga", 0.9994, 0.3351, 0.0531], ["N", 0.0, 0.5, 0.0667], ["N", 0.1667, 0.8333, 0.0667], ["N", 0.0, 0.0, 0.0667], ["N", 0.1667, 0.3333, 0.0667], ["N", 0.3333, 0.6667, 0.0667], ["N", 0.3333, 0.1667, 0.0667], ["N", 0.5, 0.5, 0.0667], ["N", 0.6667, 0.8333, 0.0667], ["N", 0.5, 0.0, 0.0667], ["N", 0.6667, 0.3333, 0.0667], ["N", 0.8333, 0.6667, 0.0667], ["N", 0.8333, 0.1667, 0.0667], ["Ga", 0.0, 0.5, 0.1071], ["Ga", 0.1667, 0.8333, 0.1071], ["Ga", 0.0, 0.0, 0.1071], ["Ga", 0.1667, 0.3333, 0.1071], ["Ga", 0.3333, 0.6667, 0.1071], ["Ga", 0.3333, 0.1667, 0.1071], ["Ga", 0.5, 0.5, 0.1071], ["Ga", 0.6667, 0.8333, 0.1071], ["Ga", 0.5, 0.0, 0.1071], ["Ga", 0.6667, 0.3333, 0.1071], ["Ga", 0.8333, 0.6667, 0.1071], ["Ga", 0.8333, 0.1667, 0.1071], ["N", 0.1667, 0.6667, 0.1203], ["N", 0.3333, 1.0, 0.1203], ["N", 0.1667, 0.1667, 0.1203], ["N", 0.3333, 0.5, 0.1203], ["N", 0.5, 0.8333, 0.1203], ["N", 0.5, 0.3333, 0.1203], ["N", 0.6667, 0.6667, 0.1203], ["N", 0.8333, 1.0, 0.1203], ["N", 0.6667, 0.1667, 0.1203], ["N", 0.8333, 0.5, 0.1203], ["N", 0.0, 0.8333, 0.1203], ["N", 1.0, 0.3333, 0.1203], ["Ga", 0.1667, 0.6667, 0.1606], ["Ga", 0.3333, 1.0, 0.1606], ["Ga", 0.1667, 0.1667, 0.1606], ["Ga", 0.3333, 0.5, 0.1606], ["Ga", 0.5, 0.8333, 0.1606], ["Ga", 0.5, 0.3333, 0.1606], ["Ga", 0.6667, 0.6667, 0.1606], ["Ga", 0.8333, 1.0, 0.1606], ["Ga", 0.6667, 0.1667, 0.1606], ["Ga", 0.8333, 0.5, 0.1606], ["Ga", 0.0, 0.8333, 0.1606], ["Ga", 1.0, 0.3333, 0.1606], ["N", 0.0, 0.5, 0.1738], ["N", 0.1667, 0.8333, 0.1738], ["N", 0.0, 0.0, 0.1738], ["N", 0.1667, 0.3333, 0.1738], ["N", 0.3333, 0.6667, 0.1738], ["N", 0.3333, 0.1667, 0.1738], ["N", 0.5, 0.5, 0.1738], ["N", 0.6667, 0.8333, 0.1738], ["N", 0.5, 0.0, 0.1738], ["N", 0.6667, 0.3333, 0.1738], ["N", 0.8333, 0.6667, 0.1738], ["N", 0.8333, 0.1667, 0.1738], ["Ga", 0.0, 0.5, 0.2142], ["Ga", 0.1667, 0.8333, 0.2142], ["Ga", 0.0, 0.0, 0.2142], ["Ga", 0.1667, 0.3333, 0.2142], ["Ga", 0.3333, 0.6667, 0.2142], ["Ga", 0.3333, 0.1667, 0.2142], ["Ga", 0.5, 0.5, 0.2142], ["Ga", 0.6667, 0.8333, 0.2142], ["Ga", 0.5, 0.0, 0.2142], ["Ga", 0.6667, 0.3333, 0.2142], ["Ga", 0.8333, 0.6667, 0.2142], ["Ga", 0.8333, 0.1667, 0.2142], ["N", 0.1667, 0.6667, 0.2274], ["N", 0.3333, 1.0, 0.2274], ["N", 0.1667, 0.1667, 0.2274], ["N", 0.3333, 0.5, 0.2274], ["N", 0.5, 0.8333, 0.2274], ["N", 0.5, 0.3333, 0.2274], ["N", 0.6667, 0.6667, 0.2274], ["N", 0.8333, 1.0, 0.2274], ["N", 0.6667, 0.1667, 0.2274], ["N", 0.8333, 0.5, 0.2274], ["N", 0.0, 0.8333, 0.2274], ["N", 1.0, 0.3333, 0.2274], ["H", 0.3333, 1.0, 0.2484], ["H", 0.1667, 0.1667, 0.2484], ["H", 0.3333, 0.5, 0.2484], ["H", 0.5, 0.8333, 0.2484], ["H", 0.6667, 0.6667, 0.2484], ["H", 0.6667, 0.1667, 0.2484], ["H", 0.8333, 0.5, 0.2484], ["H", 0.0, 0.8333, 0.2484], ["H", 1.0, 0.3333, 0.2484], ["O", 0.8145, 0.1655, 0.963], ["O", 0.1716, 0.3349, 0.9644], ["O", 0.2414, 0.2603, 0.6823], ["O", 0.9844, 0.6559, 0.8171], ["O", 0.1041, 0.9243, 0.6632], ["O", 0.4034, 0.0443, 0.7957], ["O", 0.9926, 0.6961, 0.7535], ["Al", 0.8435, 0.9865, 0.6259], ["Al", 0.0641, 0.1737, 0.8245], ["O", 0.0168, 0.2965, 0.8345], ["Al", 0.324, 0.4713, 0.9489], ["O", 0.4564, 0.125, 0.8943], ["Al", 0.6705, 0.0108, 0.9521], ["O", 0.9185, 0.0053, 0.8178], ["O", 0.1209, 0.1495, 0.7346], ["O", 0.8413, 0.1359, 0.6156], ["Al", 0.5857, 0.2986, 0.8867], ["Ca", 0.5117, 0.4046, 0.6965], ["Ca", 0.7481, 0.5609, 0.8332], ["Ca", 0.5261, 0.6978, 0.6453], ["Ca", 0.7942, 0.1993, 0.8548], ["Al", 0.646, 0.4737, 0.635], ["Al", 0.4036, 0.9923, 0.8704], ["Ca", 0.5114, 0.8829, 0.709], ["O", 0.4644, 0.3446, 0.783], ["Ca", 0.6634, 0.0937, 0.6535], ["O", 0.2682, 0.7607, 0.775], ["Ca", 0.8522, 0.6094, 0.7185], ["O", 0.9654, 0.4521, 0.7798], ["O", 0.7322, 0.5452, 0.6682], ["O", 0.1707, 0.8457, 0.615], ["O", 0.8548, 0.3031, 0.6617], ["O", 0.2904, 0.7156, 0.7029], ["O", 0.0451, 0.5182, 0.6176], ["Al", 0.9296, 0.5984, 0.7831], ["Ca", 0.9151, 0.5162, 0.6535], ["Al", 0.5134, 0.3406, 0.9482], ["Ca", 0.1302, 0.1808, 0.9309], ["Al", 0.5782, 0.1758, 0.731], ["O", 0.86, 0.0012, 0.6614], ["O", 0.8803, 0.915, 0.9204], ["O", 0.9745, 0.5319, 0.9602], ["Ca", 0.3837, 0.252, 0.8244], ["Al", 0.1982, 0.5214, 0.6274], ["O", 0.7006, 0.8322, 0.6153], ["Al", 0.4218, 0.9141, 0.7738], ["Al", 0.7481, 0.7727, 0.9415], ["O", 0.6994, 0.7337, 0.8379], ["Al", 0.8658, 0.3061, 0.698], ["O", 0.5539, 0.3792, 0.8572], ["O", 0.3482, 0.6355, 0.9596], ["O", 0.1679, 0.357, 0.6149], ["O", 0.8058, 0.7755, 0.7035], ["Al", 0.8423, 0.8943, 0.8462], ["Ca", 0.3382, 0.8524, 0.647], ["Al", 0.3096, 0.5719, 0.6962], ["O", 0.2235, 0.4473, 0.7234], ["O", 0.78, 0.9818, 0.8671], ["O", 0.2911, 0.7377, 0.8372], ["O", 0.3296, 0.8426, 0.8925], ["Ca", 0.842, 0.3388, 0.9292], ["O", 0.9603, 0.1952, 0.9054], ["O", 0.5037, 0.9795, 0.9616], ["Ca", 0.8701, 0.0015, 0.7112], ["Ca", 0.0841, 0.2965, 0.766], ["O", 0.6615, 0.8437, 0.7373], ["Al", 0.1604, 0.0374, 0.868], ["O", 0.4983, 0.0399, 0.6163], ["O", 0.4065, 0.6531, 0.8771], ["Ca", 0.0827, 0.524, 0.8266], ["Ca", 0.867, 0.7864, 0.6598], ["O", 0.6113, 0.6818, 0.9202], ["Al", 0.9866, 0.6886, 0.9482], ["O", 0.6304, 0.5391, 0.7358], ["O", 0.3443, 0.6742, 0.6157], ["Ca", 0.1988, 0.8432, 0.8138], ["Ca", 0.2995, 0.1621, 0.7626], ["Al", 0.8043, 0.2885, 0.778], ["O", 0.2486, 0.5104, 0.6614], ["O", 0.3036, 0.1405, 0.6175], ["O", 0.7153, 0.2293, 0.8101], ["O", 0.7502, 0.3136, 0.887], ["O", 0.1791, 0.2159, 0.7968], ["O", 0.9446, 0.4838, 0.7052], ["Al", 0.4728, 0.175, 0.6344], ["Ca", 0.1362, 0.3594, 0.879], ["O", 0.9799, 0.8911, 0.8658], ["Ca", 0.3231, 0.3402, 0.6408], ["O", 0.6411, 0.3224, 0.6169], ["O", 0.535, 0.874, 0.6642], ["O", 0.4244, 0.0666, 0.6642], ["O", 0.1421, 0.8339, 0.9612], ["Al", 0.2661, 0.686, 0.872], ["O", 0.5436, 0.0266, 0.8481], ["O", 0.4462, 0.2156, 0.7231], ["O", 0.8393, 0.7063, 0.9625], ["O", 0.7512, 0.5356, 0.7877], ["O", 0.5008, 0.3274, 0.654], ["O", 0.9797, 0.2357, 0.7009], ["O", 0.1548, 0.0152, 0.9044], ["O", 0.4832, 0.0036, 0.7432], ["O", 0.2768, 0.0065, 0.8498], ["Al", 0.5579, 0.0732, 0.8133], ["O", 0.9647, 0.7084, 0.9139], ["O", 0.8539, 0.1701, 0.7656], ["O", 0.5608, 0.9301, 0.7963], ["O", 0.6845, 0.3112, 0.7552], ["O", 0.8105, 0.6192, 0.6188], ["O", 0.0035, 0.9919, 0.6149], ["O", 0.518, 0.5113, 0.6178], ["O", 0.1728, 0.1871, 0.8538], ["Al", 0.8226, 0.0237, 0.9017], ["Ca", 0.1408, 0.6242, 0.7393], ["Ca", 0.0076, 0.2405, 0.6532], ["Al", 0.1469, 0.9761, 0.6293], ["Al", 0.6413, 0.6943, 0.7204], ["Ca", 0.3286, 0.9919, 0.9312], ["O", 0.6934, 0.1706, 0.7064], ["O", 0.5572, 0.3828, 0.9145], ["Al", 0.9862, 0.8615, 0.902], ["Ca", 0.5028, 0.5198, 0.8892], ["O", 0.6666, 0.9899, 0.9171], ["Ca", 0.7592, 0.9517, 0.7795], ["Ca", 0.528, 0.799, 0.8408], ["Ca", 0.4677, 0.7676, 0.919], ["O", 0.4928, 0.6178, 0.6966], ["O", 0.6562, 0.3344, 0.9624], ["O", 0.473, 0.4656, 0.9637], ["O", 0.3531, 0.1811, 0.959], ["Al", 0.1505, 0.2764, 0.7098], ["O", 0.2927, 0.4045, 0.9154], ["Al", 0.6181, 0.4311, 0.7653], ["O", 0.6921, 0.8659, 0.9643], ["O", 0.1062, 0.5362, 0.8734], ["Ca", 0.27, 0.0722, 0.6927]]}, "definitions": "The barrier for holes is the channel's valence edge less the insulator's, and that for electrons is the insulator's conduction edge less the channel's. By our own rule, the glass's valence edge passes over one filled level for every 20 anions, which in oxides usually puts it 0.2 to 0.7 eV under the highest, and with nitrogen can put it further. Its conduction edge passes over up to as many empty levels that are spread over fewer than ten atoms.", "run_times": ["r²SCAN and HSE06 on the channel's crystal (4 atoms): 11 s on 16 vCPUs (Intel Xeon).", "melt, quench and vibrations of the glass with PET-MAD, 6 runs (117 atoms): 2,950 to 3,845 s each on 4 vCPUs (AMD EPYC).", "r²SCAN relaxation of the glass in the DFT code, 6 runs (117 atoms): 93 to 807 s each on 16 vCPUs (AMD EPYC, Intel Xeon).", "levels of the glass in the DFT code, once with HSE06 and twice with dielectric-dependent PBE0, 6 runs (117 atoms): 237 to 385 s each on 16 vCPUs (AMD EPYC, Intel Xeon).", "melt and quench of the insulator on the channel with PET-MAD, 10 runs (303 atoms): 1,383 to 2,163 s each on 16 vCPUs (AMD EPYC, Intel Xeon).", "r²SCAN relaxation of the stack in the DFT code, 10 runs (393 atoms): 383 to 1,047 s each on 16 vCPUs (AMD EPYC, Intel Xeon)."]}